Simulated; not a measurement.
{"formula": "GaAl2As3", "space_group": "Cc", "property": "point defect", "of": {"defect": "As on Ga's site"}, "method": {"name": "r²SCAN supercell at one k-point, searched from several starting structures in PBEsol, corrected for its size, and set against HSE06's band edges", "program": "VASP 6.6.1, with our DFT code for the band edges and the permittivity, and pydefect 0.10.1 for the correction", "known_error": "This sort of defect wasn't checked systematically, but donors' levels deeper than 0.1 eV were 0.4 eV from measured ones on average, and anion vacancies' 0.6 eV; formation energies were 0.5 eV off for Schottky and Frenkel pairs, nearly all in halides, and a like calculation of neutral oxygen vacancies was 0.8 eV off."}, "notes": ["The remaining notes are on the crystal's structure and ground state.", "The gap in r²SCAN is typically 20 to 30% too narrow, by our tests."], "caution": "Some of these results are doubtful; see the notes after them.", "values": {"host_band_gap_eV": 2.08, "stable_charges": [2, 1, 0, -1], "transition_levels": [{"charges": "+2/+1", "above_valence_band_eV": 0.54, "below_conduction_band_eV": 1.54}, {"charges": "+1/0", "above_valence_band_eV": 0.99, "below_conduction_band_eV": 1.09}, {"charges": "0/-1", "above_valence_band_eV": 2.0, "below_conduction_band_eV": 0.08}], "formation_energy_with_fermi_level_at_valence_band_top_eV": {"+2": 0.13, "+1": 0.67, "0": 1.66, "-1": 3.65, "-2": 5.76, "-3": 8.44}, "formation_energy_with_fermi_level_in_mid_gap_eV": 1.66, "growth_for_these_energies": {"favours_the_defect": "most", "chemical_potentials_from_elements_at_0_K_eV": {"As": 0.0, "Ga": -0.91}, "in_equilibrium_with": ["elemental As", "solid GaAs from the Materials Project"]}, "opposite_growth": {"chemical_potentials_from_elements_at_0_K_eV": {"As": -0.91, "Ga": 0.0}, "in_equilibrium_with": ["elemental Ga", "solid GaAs from the Materials Project"], "adds_to_formation_energy_eV": 1.81}, "unpaired_electrons": {"+2": 0, "+1": 1, "0": 0, "-1": 1}, "capture_of_a_carrier": {"charge_before": 1, "captures": "electron", "zero_phonon_line_eV": 1.09, "relaxation_energy_eV": 0.18, "mean_phonon_energy_meV": 31, "huang_rhys_factor": 6.0, "classical_barrier_to_nonradiative_capture_eV": 1.11, "emission_peak_if_radiative_eV": 0.91, "emission_width_at_300_K_eV": 0.24}}, "structure": {"cell": {"a": 6.948, "b": 12.043, "c": 6.948, "beta": 109.41}, "sites": [["Ga", "4a", 0, 0.0831, 0], ["Al", "4a", 0.0001, 0.2499, 0.4999], ["Al", "4a", 0.4993, 0.0834, 0.4999], ["As", "4a", 0.3745, 0.4166, 0.1248], ["As", "4a", 0.3749, 0.2501, 0.6251], ["As", "4a", 0.3752, 0.0834, 0.125]], "relaxed_in": "r²SCAN", "starting_structure": "a calculated one from the Alexandria database"}, "ground_state": {"method": "r²SCAN", "program": "our DFT code", "energy_above_hull_meV_per_atom": 3, "magnetic_order": "none"}, "notes_on_the_results": {"notes": ["Charges from +2 to −4 were calculated, in a supercell of 48 atoms whose images lie 10.6 Å apart. There, at one mean-value k-point, away from Γ, VASP relaxed 27 defect structures with PBEsol, and then, with r²SCAN, the best at each charge that the defect held. A relaxation stops, often at its first step in the second functional, once it is predicted to gain under 4 meV more in the first or 8 meV in the second, and that gain is counted. One that runs out of steps may have up to 50 meV left. The size correction (after Kumagai and Oba) uses a static permittivity of 11.2.", "Aligned by the mean electrostatic potential, HSE06's valence-band top lies 0.21 eV below r²SCAN's, and its conduction-band bottom 0.08 eV above r²SCAN's, whose gap is 1.79 eV with the supercell's settings. Unless it is said below, a deep level stays put while those edges move, so its depth changes by that edge's shift.", "At a charge of +2, it has 4 As at 2.48 Å, where Ga had 4 As at 2.46 Å. At a charge of +1, with one unpaired electron and 81% of the atoms' spin on five As, it has 4 As at 2.54 to 2.56 Å, where Ga had 4 As at 2.46 Å. At a charge of 0, it has 4 As at 2.58 to 2.67 Å, where Ga had 4 As at 2.46 Å. At a charge of −1, with one unpaired electron and 43% of the atoms' spin on one As, it has 3 As at 2.54 Å, where Ga had 4 As at 2.46 Å (of which 1 As is now 3.26 Å away), and lies 1.0 Å off the site.", "These energies put the crystal 3 meV per atom above its competing phases of other formulas, which is within the functional's error, so it is taken as level with them, which narrows the chemical potentials' range or fixes them.", "At a charge of +1 the defect can capture an electron from the conduction-band bottom, which frees 1.09 eV. The atoms then move, by 2.1 amu^½ Å in mass-weighted distance, and give 0.18 eV to phonons, so the emission peaks at 0.91 eV. Of that relaxation, 0.03 eV is the correction for the cell's size, mostly for the ions' polarisation beyond it. The motion and its forces are only those within the cell. By the forces that set off that motion, the phonons' mean energy is 31 meV, and so the Huang–Rhys factor is 6.0. That makes the band 0.18 eV wide at half its height in the cold, and 0.24 eV at 300 K. The two states' parabolas cross 1.1 eV up, which is the classical barrier to capture without light. Any error in HSE06's gap passes into these energies. Stiff modes rule the phonons' mean energy, so the Huang–Rhys factor is a lower bound. In our tests in GaN, this method's emission peaks were 0.15 to 0.9 eV too low.", "With the Fermi level at the valence-band top, the formation energy is 10.90 eV at a charge of −4. By these runs that charge is never stable, and in a larger cell the defect may not keep it.", "At a charge of −2 and −3, where it isn't stable, the last carriers may be the band's own, which only so small a cell holds near the defect. The level (0/−1) lies inside r²SCAN's own conduction band, and would leave the gap if it moved with that edge to HSE06's. The level (0/−1) lies so near the conduction-band bottom that the charge −1 may not be stable. Only the nearest neighbours are listed, so longer bonds may be left out."]}, "run_times": {"this_property": ["Our DFT code, r²SCAN single point (12 atoms, 36 k-points): 12 s on 4 vCPUs (AMD EPYC).", "Our DFT code, HSE06 single point with band energies (12 atoms, 36 k-points, bands at 1 k-point): 69 s on 16 vCPUs (AMD EPYC).", "Our DFT code, r²SCAN single point with band energies (12 atoms, 80 k-points, bands at 4 k-points): 15 s on 4 vCPUs (AMD EPYC).", "Our DFT code, r²SCAN DFPT Γ-point phonons, permittivity and Born charges with their ground state (12 atoms, 4×4×4 k-mesh, 6×6×6 k-mesh for the density and further k-points of its own for the field's response): 83 s on 16 vCPUs (AMD EPYC).", "pydefect, finite-size charge corrections, 29 runs: 2 to 3 s each on 4 vCPUs, summing to 60 s.", "Its runs, timed or not, include those on the perfect crystal, and any on an element, but not those behind its hull of competing phases."]}}